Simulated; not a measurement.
{"formula": "MgZn3Se4", "space_group": "P-43m", "property": "a calculation that gave no result", "of": {"calculation": "a search for hops corrected by DFT", "settings": {"ion": "Se", "by": "interstitial", "charge": 0, "directions": 1}}, "method": {"name": "a search for hops corrected by DFT, for the crystal as relaxed in r²SCAN", "program": "UPET 0.3.1, and the DFT code"}, "notes": ["The remaining notes are on the crystal's structure and ground state.", "The gap in r²SCAN is typically 20 to 30% too narrow, by our tests."], "structure": {"cell": {"a": 5.738}, "sites": [["Mg", "1a", 0, 0, 0], ["Zn", "3c", 0, 0.5, 0.5], ["Se", "4e", 0.2562, 0.2562, 0.2562]], "relaxed_in": "r²SCAN", "starting_structure": "an ordered model of a disordered alloy, made by putting other elements into a structure from the Materials Project or the Crystallography Open Database and relaxing it with the learned potential PET-OMat"}, "ground_state": {"method": "r²SCAN", "program": "dft", "energy_above_hull_meV_per_atom": 14, "magnetic_order": "none"}, "notes_on_the_results": {"notes": ["No barrier is given for interstitial Se in a neutral cell, since one candidate hop's saddle wasn't reached or wasn't sought, and the learned potential's rough energy halfway along it leaves open that this hop gives a lower path. The search ran in the learned potential PET-MAD, in a supercell of 64 atoms that repeats every 11.5 Å, with the crystal's lattice held. The supercell is neutral, but its interstitial may pass charge to the crystal's bands, and a real one may be charged. As the potential relaxes it, without DFT, the interstitial can rest in several forms. Form A is a pair of Se atoms 2.40 Å apart that share one Se site. Form B, which is 0.52 eV higher, is at (0.27, 0.47, 0.47), with 1 Zn at 2.28 Å and 2 Se at 2.49 to 2.65 Å. Form C, which is 0.55 eV higher, is a pair of Se atoms 2.33 Å apart that share one Se site. Form D, which is 0.53 eV higher, is a pair of Se atoms 2.48 Å apart that share one Se site. Energies are counted from the interstitial's lowest form, and the potential's values, with the same correction for the cell's size, are in brackets. Those, and the lengths of the hops, come from structures that the potential relaxed and DFT didn't. The interstitial's hop calculated in r²SCAN is one from form A to form A, in which 3 atoms move together, by 1.64, 1.24 and 1.24 Å, with its saddle at 0.09 eV (0.22). For the lowest interstitial and the saddle at 0.09 eV, DFT's energy is that of a structure which the potential relaxed and DFT didn't. The potential's own energies, on structures that it relaxed and DFT didn't, give 0.22 eV. Taken as they stand, DFT's give a path along ⟨110⟩ at 0.09 eV, which includes −0.02 eV for the cell's size, from structures that the potential relaxed and DFT didn't. That figure fails a check, so it may be far off, and doesn't count as a value. For such a defect a potential can be much farther from DFT than for a simple ion in a salt. In the supercell the potential has 0.24 eV for the saddle that limits its own easiest path, and on the same structures, with no atom moved, a second potential, PET-OMat, has 0.14 eV."]}, "run_times": {"this_calculation": ["The learned potential PET-MAD, relaxations and nudged elastic bands for an interstitial's hops (65 atoms, at least 2 paths, minima and saddles relaxed again with 257 atoms): 2.9 min on 16 vCPUs (AMD EPYC).", "The learned potential PET-MAD, finite-difference Hessian to precondition DFT's steps, 2 runs (65 atoms): 68 s each on 4 vCPUs (AMD EPYC).", "r²SCAN single point, 2 runs (65 atoms, 1 k-point, spin-polarised): 21 to 24 s each on 16 vCPUs (AMD EPYC).", "Together these used 67 vCPU-minutes."]}}